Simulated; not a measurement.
{"formula": "C8H4B2S6", "space_group": "P2_1/c", "property": "electric field gradients and quadrupole couplings", "method": {"name": "r²SCAN+rVV10", "program": "dft", "known_error": "In our tests on 74 crystals, 83 quadrupole couplings of various elements lay typically 10% from the measured ones, and within 25% four times in five, though small ones can be far off."}, "notes": ["The gradients are for atoms at rest. Vzz is the tensor's principal value of largest size. A coupling is the size of eQVzz/h, for the isotope's tabulated quadrupole moment Q (Stone, IAEA, INDC(NDS)-0833, 2021). A site's number counts its element's sites in the structure's order.", "Our tests had no ²H. Where water or a CH₃, NH₃ or NH₄ group turns, a measured coupling is an average, and can be far smaller.", "The remaining notes are on the crystal's structure and ground state.", "In a crystal of molecules, the gap in r²SCAN+rVV10 was typically 35 to 45% narrower than by G₀W₀ in our tests."], "caution": "Some of these results are doubtful; see the notes after them.", "structure": {"cell": {"a": 13.534, "b": 7.454, "c": 5.833, "beta": 89.55}, "sites": [["C", "4e", 0.148, 0.0644, 0.469], ["C", "4e", 0.1948, 0.5831, 0.5994], ["C", "4e", 0.2478, 0.0386, 0.4462], ["C", "4e", 0.2748, 0.5454, 0.7342], ["H", "4e", 0.1077, 0.1255, 0.609], ["H", "4e", 0.1928, 0.6459, 0.4325], ["B", "4e", 0.441, 0.001, 0.4596], ["S", "4e", 0.0878, 0.516, 0.733], ["S", "4e", 0.3425, 0.089, 0.6357], ["S", "4e", 0.4004, 0.5837, 0.6874]], "relaxed_in": "r²SCAN+rVV10", "starting_structure": "a measured one from the Crystallography Open Database"}, "values": {"sites": {"C1": {"Vzz_1e21_V_per_m2": -1.78, "asymmetry": 0.78}, "C2": {"Vzz_1e21_V_per_m2": -1.85, "asymmetry": 0.72}, "C3": {"Vzz_1e21_V_per_m2": -1.74, "asymmetry": 0.05}, "C4": {"Vzz_1e21_V_per_m2": -1.7, "asymmetry": 0.02}, "H1": {"Vzz_1e21_V_per_m2": 2.96, "asymmetry": 0.09, "isotope": "2H", "quadrupole_coupling_size_MHz": 0.205, "highest_NQR_line_MHz": 0.158}, "H2": {"Vzz_1e21_V_per_m2": 2.92, "asymmetry": 0.09, "isotope": "2H", "quadrupole_coupling_size_MHz": 0.202, "highest_NQR_line_MHz": 0.156}, "B": {"Vzz_1e21_V_per_m2": 2.76, "asymmetry": 0.86, "Vzz_axis": "at 90° to its shortest bond (to B)", "isotope": "11B", "quadrupole_coupling_size_MHz": 2.71, "highest_NQR_line_MHz": 1.51}, "S1": {"Vzz_1e21_V_per_m2": 16.3, "asymmetry": 0.44, "isotope": "33S", "quadrupole_coupling_size_MHz": 27.4, "highest_NQR_line_MHz": 14.1}, "S2": {"Vzz_1e21_V_per_m2": 17.2, "asymmetry": 0.24, "isotope": "33S", "quadrupole_coupling_size_MHz": 28.8, "highest_NQR_line_MHz": 14.6}, "S3": {"Vzz_1e21_V_per_m2": 17.2, "asymmetry": 0.23, "isotope": "33S", "quadrupole_coupling_size_MHz": 28.9, "highest_NQR_line_MHz": 14.6}}}, "ground_state": {"method": "r²SCAN+rVV10", "program": "dft", "energy_above_hull_meV_per_atom": 234, "magnetic_order": "none"}, "notes_on_the_results": {"notes": ["By Löwdin's projections, B's p orbital along the axis of Vzz holds 0.60 electrons, and the two across it 0.87 each on average. These counts move charge from anions to cations, so they compare only between sites with like neighbours, and to about 0.03 electron. In our tests such counts followed large changes of a gradient, but not always those of about 10%.", "Where the asymmetry is near 1, Vzz's sign and axis say little."]}, "run_times": {"this_property": ["r²SCAN+rVV10 single point with electric field gradients (40 atoms, 72 k-points): 7 s on 16 vCPUs (AMD EPYC).", "r²SCAN+rVV10 single point (40 atoms, 72 k-points): 25 s on 16 vCPUs (Intel Xeon).", "Together these used 8.5 vCPU-minutes."]}}